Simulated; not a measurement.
{"formula": "Ti5Nb2Rh", "space_group": "Fmm2", "property": "electric field gradients and quadrupole couplings", "method": {"name": "r²SCAN", "program": "dft", "known_error": "In our tests on 74 crystals, 83 quadrupole couplings of various elements lay typically 10% from the measured ones, and within 25% four times in five, though small ones can be far off."}, "notes": ["The gradients are for atoms at rest. Vzz is the tensor's principal value of largest size. A coupling is the size of eQVzz/h, for the isotope's tabulated quadrupole moment Q (Stone, IAEA, INDC(NDS)-0833, 2021). A site's number counts its element's sites in the structure's order."], "caution": "Some of these results are doubtful; see the notes after them.", "values": {"sites": {"Ti1": {"Vzz_1e21_V_per_m2": 2.36, "asymmetry": 0.15, "isotope": "49Ti", "quadrupole_coupling_size_MHz": 14.1, "highest_NQR_line_MHz": 3.02}, "Ti2": {"Vzz_1e21_V_per_m2": 2.86, "asymmetry": 0.42, "isotope": "49Ti", "quadrupole_coupling_size_MHz": 17.1, "highest_NQR_line_MHz": 3.6}, "Ti3": {"Vzz_1e21_V_per_m2": 1.81, "asymmetry": 0.94, "isotope": "49Ti", "quadrupole_coupling_size_MHz": 10.8, "highest_NQR_line_MHz": 2.1}, "Nb": {"Vzz_1e21_V_per_m2": 4.21, "asymmetry": 0.63, "Vzz_axis": "at 42° to its shortest bond (to Ti)", "isotope": "93Nb", "quadrupole_coupling_size_MHz": 32.6, "highest_NQR_line_MHz": 5.25}, "Rh": {"Vzz_1e21_V_per_m2": -1.83, "asymmetry": 0.55}}}, "structure": {"cell": {"a": 6.454, "b": 8.97, "c": 9.135}, "sites": [["Ti", "4a", 0, 0, 0], ["Ti", "8b", 0.25, 0.25, 0.0282], ["Ti", "8d", 0.2415, 0, 0.2694], ["Nb", "8c", 0, 0.238, 0.7837], ["Rh", "4a", 0, 0, 0.5238]], "relaxed_in": "r²SCAN", "starting_structure": "a calculated one from the Alexandria database"}, "ground_state": {"method": "r²SCAN", "program": "dft", "energy_above_hull_meV_per_atom": 92, "magnetic_order": "none"}, "notes_on_the_results": {"notes": ["By Löwdin's projections, Nb's d orbitals hold 4.66 electrons, and dxy + dx²−y² − (dxz + dyz)/2 − dz² is +0.01, with z along the axis of Vzz. These counts move charge from anions to cations, so they compare only between sites with like neighbours, and to about 0.03 electron. A positive imbalance makes Vzz more positive, but uneven p orbitals, which aren't counted, often outweigh it.", "At Ti1, Ti2, Ti3 and Rh, a coarser mesh of k-points may change the gradient by up to a quarter, or by 0.04 × 10²¹ V/m² where it is small.", "Where the asymmetry is near 1, Vzz's sign and axis say little."]}, "run_times": {"this_property": ["r²SCAN single point with electric field gradients, 2 runs (8 atoms): 15 s (1,372 k-points) and 29 s (2,916 k-points) on 16 vCPUs (AMD EPYC).", "r²SCAN single point (8 atoms, 9×9×9 k-mesh): 42 s on 4 vCPUs (AMD EPYC).", "Together these used 15 vCPU-minutes."]}}